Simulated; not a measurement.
{"formula": "TlPuSe2", "space_group": "R-3m", "property": "magnetic ground state among collinear orders", "method": {"name": "r²SCAN+rVV10", "program": "dft", "known_error": "On compounds of Ce, Yb and the actinides in our tests, it told rightly whether a magnet has a net moment or is an antiferromagnet in 29 of 41, and gave moments to 30 of 43 that have no magnetic order."}, "notes": ["The moments are spins alone, and a site's is that within a sphere whose radius is about 0.4 of its atom's shortest bond.", "The values with spin–orbit coupling rest on a further run, with no atom moved and the spins started along c. All the others leave it out. A small change in an actinide's spin doesn't show that the coupling matters little.", "A partly filled 5f shell has several states in r²SCAN, and a calculation can end in one that is up to 0.1 eV per atom above the lowest, with another gap and another ranking of the magnetic orders.", "The moments on plutonium are the spins alone, without the orbital moment, which opposes the spin and is usually as large or larger. The real moments on plutonium, and their order, may be quite different, or they may vanish. With five 5f electrons plutonium's real moment is about 1 μB at most, and with six it is zero, so a larger spin here doesn't mean a larger real moment.", "r²SCAN puts the filled 5f levels of plutonium too high and the empty ones too low, so the real gap may be much wider than r²SCAN's."], "caution": "Some of these results are doubtful; see the notes after them.", "structure": {"cell": {"a": 4.265, "c": 22.781}, "sites": [["Tl", "3a", 0, 0, 0], ["Pu", "3b", 0, 0, 0.5], ["Se", "6c", 0, 0, 0.2362]], "relaxed_in": "r²SCAN+rVV10", "starting_structure": "a calculated one from the Alexandria database"}, "values": {"magnetic_order": "antiferromagnetic", "kind_of_order_is_decided_in_this_method": true, "net_moment_μB_per_formula_unit": 0.0, "site_moments_μB": {"Pu": [4.83, -4.83], "Se": [0.07, -0.07]}, "with_spin_orbit": {"sizes_of_spin_moments_μB": {"Pu": 4.65}}, "without_it_on_the_same_k_points": {"sizes_of_spin_moments_μB": {"Pu": 4.83}}, "list_of_orders_from_another_structure_or_filling": [{"order": "the ground state's order (spins opposed in none of the Pu–Pu pairs at 4.25 Å and all at 7.98 Å)", "energy_meV_per_magnetic_atom": -1.7}, {"order": "parallel spins", "energy_meV_per_magnetic_atom": 0}, {"order": "spins opposed in all of the Pu–Pu pairs at 4.25 Å and none at 7.98 Å", "energy_meV_per_magnetic_atom": 8.2}, {"order": "spins opposed in all of the Pu–Pu pairs at 4.25 Å and all at 7.98 Å", "energy_meV_per_magnetic_atom": 9.2}]}, "ground_state": {"method": "r²SCAN+rVV10", "program": "dft", "energy_above_hull_meV_per_atom": 0}, "notes_on_the_results": {"notes": ["By their coarse meshes of k-points, the list's energies can be several meV off.", "The runs in the list of orders had another structure, spin state or filling of the orbitals than the ground state, so their energies don't measure the coupling of its spins.", "Spins are parallel out to 7.39 Å, and opposed in all of the Pu–Pu pairs at 7.98 Å and in none at 8.53 Å. The spins form alternating (001) layers, 7.6 Å apart.", "This is the lowest state found from 14 collinear starts. The list's distances and energies, per Pu, are from rougher runs with fewer k-points, on one structure close to the final one. With the two compared states relaxed and with the full k-points, this state lies 1.5 meV per Pu below parallel spins. The list leaves out further states, from +11.6 up.", "Parallel spins gain 101 meV per Pu on leaving the crystal's symmetry, under which the electrons share a degenerate level's orbitals equally. That comes from filling some of those orbitals rather than others, together with the distortion, and mostly from the filling if the atoms hardly move. The comparison of the orders allows for it.", "Spin–orbit coupling, which the search of orders leaves out, splits an f shell's levels by itself, so the real crystal may gain nothing by distorting.", "A distortion to a lower symmetry strains the crystal by up to 0.9%, which is averaged out in the structure that is given."]}}